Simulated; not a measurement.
{"formula": "Fe4PdPt3", "space_group": "Pmmm", "property": "magnetic ground state among collinear orders", "method": {"name": "r²SCAN", "program": "dft", "known_error": "On metals of V to Ni other than oxides and halides in our tests, it told rightly whether a magnet has a net moment or is an antiferromagnet in 82 of 96, made strong magnets' net moments 14% too large on average, and gave moments to 13 of 22 that have no magnetic order. Its competing phases and elements may have used any of our builds. Put on one zero, their energies agreed within 0.13 meV per atom in nine of ten, but about one magnetic run in fifty ended in another state."}, "notes": ["The moments are spins alone, and a site's is that within a sphere whose radius is about 0.4 of its atom's shortest bond.", "A label such as Fe1 counts that element's sites, in the structure's order.", "The values with spin–orbit coupling rest on a further run, with no atom moved and the spins started along c. All the others leave it out.", "Moments that are too large can reverse the polarisation's sign, as they do in iron.", "r²SCAN puts the magnetic metals Cr, Fe and Co too low in energy beside many of their compounds, so one that has been made can seem unstable, most of all where that element is among its competing phases.", "In our tests r²SCAN made most magnetic metals' net moments too large, a few by over half. A weak moment can be several times too large, and even a large one may not be real."], "caution": "Some of these results are doubtful; see the notes after them.", "structure": {"cell": {"a": 3.717, "b": 3.865, "c": 7.718}, "sites": [["Fe", "1a", 0, 0, 0], ["Fe", "1c", 0, 0, 0.5], ["Fe", "2r", 0, 0.5, 0.2508], ["Pd", "1f", 0.5, 0.5, 0], ["Pt", "1h", 0.5, 0.5, 0.5], ["Pt", "2s", 0.5, 0, 0.2482]], "relaxed_in": "r²SCAN", "starting_structure": "a calculated one from the Alexandria database"}, "values": {"magnetic_order": "ferromagnetic", "kind_of_order_is_decided_in_this_method": true, "net_moment_μB_per_formula_unit": 14.27, "magnetisation_T": 1.5, "site_moments_μB": {"Fe1": 3.3, "Fe2": 3.28, "Fe3": 3.29, "Pd": 0.38, "Pt1": 0.43, "Pt2": 0.43}, "spin_polarisation_at_fermi_level_percent": -58, "with_spin_orbit": {"sizes_of_spin_moments_μB": {"Fe": 3.28, "Pd": 0.37, "Pt": 0.41}, "net_spin_moment_μB_per_formula_unit": 14.2}, "without_it_on_the_same_k_points": {"sizes_of_spin_moments_μB": {"Fe": 3.3, "Pd": 0.38, "Pt": 0.43}, "net_spin_moment_μB_per_formula_unit": 14.32}, "list_of_orders": [{"order": "parallel spins", "energy_meV_per_magnetic_atom": 0}, {"order": "spins opposed in none of the Fe2–Fe3 pairs at 2.73 Å, half of the Fe1–Fe1 pairs at 3.71 Å and none of the Fe1–Fe2 pairs at 3.86 Å", "energy_meV_per_magnetic_atom": 30}, {"order": "spins opposed in none of the Fe2–Fe3 pairs at 2.73 Å, all of the Fe1–Fe1 pairs at 3.71 Å and none of the Fe1–Fe2 pairs at 3.86 Å", "energy_meV_per_magnetic_atom": 44}, {"order": "spins opposed in all of the Fe2–Fe3 pairs at 2.73 Å, all of the Fe1–Fe1 pairs at 3.71 Å and none of the Fe1–Fe2 pairs at 3.86 Å", "energy_meV_per_magnetic_atom": 100}]}, "ground_state": {"method": "r²SCAN", "program": "dft", "energy_above_hull_meV_per_atom": 3}, "notes_on_the_results": {"notes": ["By their coarse meshes of k-points, the list's energies can be several meV off.", "The polarisation is averaged over about 0.1 eV, and is negative since it favours the minority spin.", "This is the lowest state found from 23 collinear starts. The list's distances and energies, per Fe, are from rougher runs with fewer k-points, on the structure relaxed from parallel spins. With the two compared states relaxed and with the full k-points, the best other state of short period (spins opposed in none of the Fe2–Fe3 pairs at 2.73 Å, all of Fe1–Fe1 at 3.71 Å and none of Fe1–Fe2 at 3.86 Å) lies 42 meV per Fe higher. An order that turns over less often, as with two layers up and two down, or unevenly, as with one spin in four, lies closer to parallel spins, at +30 meV per Fe in the rougher runs, but isn't counted as the best other state. The list leaves out further states, from +75 up."]}}